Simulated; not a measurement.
{"formula": "Y3BiSe", "space_group": "Pnma", "property": "Bader charges", "method": {"name": "r²SCAN+rVV10, with Bader's analysis of the density", "program": "our DFT code", "known_error": "In our tests on over 100 crystals, our DFT code's and VASP's mean charges of an element differed by 0.01 e in the median, and by about 0.3 e at most, in perchlorates, where our DFT code's match a calculation with all the electrons."}, "notes": ["Sites are numbered by element in the order of the structure's list, and are given only where an element's atoms differ by 0.05 e or more.", "A Bader charge is not an oxidation state: in a salt it's usually smaller, and in an alloy it also counts how the atoms share the space.", "Our own script averages the atoms' charges, and gives any maximum of the density on a bond between two like atoms of a non-metal or metalloid to those atoms.", "Electrons between the atoms, as in an electride, count as an atom's unless the density has a maximum there.", "The values leave out spin–orbit coupling.", "The remaining notes are on the crystal's structure and ground state.", "r²SCAN+rVV10 can give a metal moments that are too large, or that the real one lacks, and can choose the wrong order."], "caution": "The crystal's structure or ground state is in some doubt; see the notes after the results.", "values": {"mean_charges_e": {"Y": 1.26, "Bi": -2.01, "Se": -1.76}, "charges_of_unlike_sites_e": {"Y1": 1.35, "Y2": 1.26, "Y3": 1.16}, "mean_basin_volumes_Å3": {"Y": 20.6, "Bi": 44.3, "Se": 30.8}}, "structure": {"cell": {"a": 8.843, "b": 4.158, "c": 14.888}, "sites": [["Y", "4c", 0.0307, 0.25, 0.1143], ["Y", "4c", 0.1578, 0.25, 0.5188], ["Y", "4c", 0.2987, 0.25, 0.7786], ["Bi", "4c", 0.4296, 0.25, 0.1759], ["Se", "4c", 0.164, 0.25, 0.9453]], "relaxed_in": "r²SCAN+rVV10", "starting_structure": "a calculated one from the Alexandria database"}, "ground_state": {"method": "r²SCAN+rVV10", "program": "our DFT code", "energy_above_hull_meV_per_atom": 28, "magnetic_order": "antiferromagnetic", "kind_of_order_is_decided_in_this_method": false}, "notes_on_the_results": {"notes": ["The remaining notes are on the crystal's structure and ground state.", "The magnetic order is undecided, since the lowest states are too close to rank with confidence."]}, "run_times": {"this_property": ["Our DFT code, r²SCAN+rVV10 single point with Bader charges (20 atoms, 180 k-points, spin-polarised): 2.9 min on 16 vCPUs (AMD EPYC)."]}}